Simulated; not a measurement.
{"formula": "LiCaNb2O6F", "space_group": "I-4m2", "property": "effective masses", "method": {"name": "r²SCAN without spin–orbit coupling or phonons, as the bare bands' conductivity masses, averaged over each edge's carriers at 300 K", "program": "The DFT code and BoltzTraP2 26.3.1", "known_error": "In our tests against HSE06 with spin–orbit coupling, r²SCAN's mean masses were 8% off for the electrons of 12 semiconductors and 13% off for the holes of nine, which were mostly too light."}, "notes": ["A carrier's mass is the harmonic mean over directions.", "The distance to the next band is the least at one k-point, among the states within 0.1 eV of the edge.", "Values are capped at 50 mₑ. A heavier mass is only rough, and the interpolation's noise can make it far too light.", "Coordinates of k are in the reciprocal axes of the conventional cell.", "The remaining notes are on the crystal's structure and ground state.", "The gap in r²SCAN is typically 20 to 30% too narrow, by our tests."], "caution": "Some of these results are doubtful; see the notes after them.", "values": {"electron_mass_mₑ": 0.58, "electron_masses_by_direction_mₑ": {"in the ab plane": 0.39, "along c": "over 50"}, "electron_density_of_states_mass_mₑ": 1.5, "effective_density_of_conduction_states_at_300_K_per_cm3": 4.8e+19, "conduction_bottom_at": "Γ", "distance_to_the_next_conduction_band_eV": 0.03, "hole_mass_mₑ": 1.4, "hole_masses_by_direction_mₑ": {"in the ab plane": 0.95, "along c": "over 50"}, "hole_density_of_states_mass_mₑ": 2.6, "effective_density_of_valence_states_at_300_K_per_cm3": 1.1e+20, "valence_top_at": "zone-boundary point k = (0.5, 0.5, 0.5)", "distance_to_the_next_valence_band_eV": 0.07}, "structure": {"cell": {"a": 3.809, "c": 19.96}, "sites": [["Li", "2a", 0, 0, 0], ["Ca", "2c", 0, 0.5, 0.25], ["Nb", "4f", 0, 0.5, 0.6341], ["O", "4e", 0, 0, 0.1599], ["O", "4e", 0, 0, 0.3383], ["O", "4f", 0, 0.5, 0.5453], ["F", "2d", 0, 0.5, 0.75]], "relaxed_in": "r²SCAN", "starting_structure": "a calculated one from the Alexandria database"}, "ground_state": {"method": "r²SCAN", "program": "dft", "energy_above_hull_meV_per_atom": 71, "magnetic_order": "none"}, "notes_on_the_results": {"notes": ["Electrons, whose edge lies at Γ: 0.39 mₑ in the ab plane and 10000 along c, with a harmonic mean of 0.58. Their density-of-states mass, with all bands and valleys, is 1.55 mₑ. At the edge's own wavevector, the next band lies 0.04 eV higher. Among the states within 0.1 eV of the edge, that vertical distance falls to about 0.03 eV.", "Holes, whose edge lies at the zone-boundary point k = (0.5, 0.5, 0.5): 0.95 mₑ in the ab plane and over 100000 along c, with a harmonic mean of 1.43. Their density-of-states mass, with all bands and valleys, is 2.63 mₑ. At the edge's own wavevector, the next band lies 0.08 eV lower. Among the states within 0.1 eV of the edge, that vertical distance falls to about 0.07 eV.", "HSE06 puts the valence top at zone-boundary point k = (0.5, 0.5, 0), so the holes' masses may differ from these."]}, "run_times": {"this_property": ["r²SCAN single point with band energies, 3 runs (11 atoms, 72 k-points): from 5 s (bands at 1 k-point) to 17 s (bands at 60 k-points) on 4 vCPUs (Intel Xeon), summing to 37 s.", "r²SCAN single point with band energies, 3 runs (11 atoms, 72 k-points): from 12 s to 15 s (both of those: bands at 320 k-points) on 16 vCPUs (Intel Xeon), summing to 40 s.", "BoltzTraP2, band interpolation and Boltzmann transport (11 atoms, 4 bands, 316 irreducible k-points): 4 s on 4 vCPUs (AMD EPYC).", "Together these used 13 vCPU-minutes."]}}